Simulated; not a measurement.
{"formula": "CH2O2·HF", "space_group": "Pnma", "property": "spin–orbit splittings at the band edges", "method": {"name": "r²SCAN with spin–orbit coupling", "program": "dft", "known_error": "In our tests on 11 semiconductors with no atom heavier than tellurium, r²SCAN's split-off energies were typically 5% under the measured ones (in Carrier and Wei, arXiv:cond-mat/0403409), while its gaps are usually too narrow, and its spin splittings have had only one test against measurement (Sakano et al., arXiv:1205.3005)."}, "notes": ["The bands, and so the gap, were made self-consistent with spin–orbit coupling, with no atom moved.", "The crystal has an inversion, which with time reversal keeps every level twofold, so no band's spins are split.", "Coordinates of k are in the reciprocal axes of the conventional cell.", "The remaining notes are on the crystal's structure and ground state.", "In a crystal of molecules, the gap in r²SCAN+rVV10 was typically 35 to 45% narrower than by G₀W₀ in our tests."], "structure": {"cell": {"a": 6.465, "b": 5.335, "c": 7.166}, "sites": [["C", "4c", 0.2446, 0.25, 0.1224], ["H", "4c", 0.0913, 0.25, 0.0586], ["H", "4c", 0.1194, 0.25, 0.365], ["H", "4c", 0.3868, 0.25, 0.8145], ["O", "4c", 0.2593, 0.25, 0.3022], ["O", "4c", 0.4038, 0.25, 0.0264], ["F", "4c", 0.3796, 0.25, 0.6791]], "relaxed_in": "r²SCAN+rVV10", "starting_structure": "a measured one from the Crystallography Open Database"}, "values": {"r²SCAN_gap_without_the_coupling_eV": 6.12, "r²SCAN_gap_with_the_coupling_eV": 6.12, "valence_top_at": "near k = (0.42, 0, 0)", "conduction_bottom_at": "near k = (0, 0.17, 0)", "valence_spin_splitting_meV": 0, "valence_spin_splitting_coefficient_α_eV_Å": 0, "conduction_spin_splitting_meV": 0, "conduction_spin_splitting_coefficient_α_eV_Å": 0}, "ground_state": {"method": "r²SCAN+rVV10", "program": "dft", "energy_above_hull_meV_per_atom": 111, "magnetic_order": "none"}, "notes_on_the_results": {"notes": ["Without the coupling, neither edge is a threefold level that lies clear of the other bands, so no split-off energy is given.", "The remaining notes are on the crystal's structure and ground state.", "Its volume ends 9% smaller than in the measured structure from which it began. The calculation leaves out thermal and zero-point expansion."]}, "run_times": {"this_property": ["r²SCAN single point (28 atoms, 48 k-points): 7 s on 4 vCPUs (Intel Xeon).", "r²SCAN single point (28 atoms, 160 k-points): 9 s on 16 vCPUs (Intel Xeon).", "r²SCAN single point with band energies, 2 runs (28 atoms, 48 k-points): 8 s (bands at 29 k-points) and 18 s (bands at 74 k-points) on 16 vCPUs (Intel Xeon).", "r²SCAN single point with band energies (28 atoms, 48 k-points, bands at 15 k-points): 11 s on 4 vCPUs (Intel Xeon).", "r²SCAN+SOC single point with band energies (28 atoms, 48 k-points, with a search for the band edges over many further k-points): 18 s on 16 vCPUs (Intel Xeon).", "Together these used 15 vCPU-minutes."]}}